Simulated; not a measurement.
{"formula": "LiBaF3", "space_group": "Pm-3m", "property": "the electronic and static permittivities, Born charges and optical vibrations at Γ", "method": {"name": "the dielectric response, starting from the crystal as relaxed in B3LYP", "program": "our DFT code", "run_in": "B3LYP", "as_run": ["Our DFT code calculated the response to a field and the vibrations at Γ by perturbation theory in B3LYP, for the relaxed crystal."], "by_quantity": ["birefringence: B3LYP, of the electrons alone, at long wavelengths; in size", "refractive index: B3LYP, of the electrons alone, at long wavelengths"], "in_general": "Perturbation theory gives the electronic permittivity and, except in most magnets, the Born charges. Where it can't take the ground state's functional, another stands in. Harmonic vibrations give the ions' part. Against measurements, r²SCAN's electronic permittivity was typically 5% off (HSE06's 2%), at worst 31% high or 66% low, and the top frequency 3%. Across 120 crystals, r²SCAN's static permittivity was typically 4% off below 20, and 21% above. Our DFT code gives the electrons' response and force constants. A repeat uses VASP. Our own scripts take slopes where runs give only forces or Berry phases, impose symmetry and sum rules, find the modes, and apply Gonze and Lee's formulas."}, "notes": ["Our DFT code calculated the response to a field and the vibrations at Γ by perturbation theory in B3LYP, for the relaxed crystal."], "values": {"electronic_permittivity": 2.39, "static_permittivity": 17.1, "refractive_index": 1.546, "birefringence": 0, "lowest_optical_vibration_at_Γ_in_cm⁻¹": 116, "highest_vibration_at_Γ_without_the_longitudinal_shift_in_cm⁻¹": 345, "highest_vibration_at_Γ_with_the_longitudinal_shift_in_cm⁻¹": 475}, "structure": {"cell": {"a": 4.033}, "sites": [["Li", "1a", 0, 0, 0], ["Ba", "1b", 0.5, 0.5, 0.5], ["F", "3d", 0.5, 0, 0]], "relaxed_in": "B3LYP", "starting_structure": "a calculated one from the Materials Project"}, "notes_on_the_results": {"notes": ["Electronic permittivity ε∞, with the ions held: 2.39. Well below the gap and above the vibrations, the mean gives a refractive index of 1.546.", "Born charges in e, as means over directions: Li +1.06, Ba +2.68, F −1.25.", "Static permittivity, with the ions free and the cell held: 17.1. Of the 14.7 that the ions add to the mean, 13.2 comes from the vibration at 116 cm⁻¹ (kinetic energy 68% F and 31% Ba) and 1.24 from that at 345 cm⁻¹ (75% Li and 24% F). The polar vibrations' mean frequency, weighted by what each adds and taken over inverse squares, is 122 cm⁻¹.", "Optical vibrations at Γ, without the longitudinal shift, in cm⁻¹: 116* (×3), 178 (×3), 300* (×3), 345* (×3). Those marked * are infrared-active. The lowest one's kinetic energy is 68% F and 31% Ba, and the highest one's 75% Li and 24% F. With the field that a long polar wave brings, the highest frequency in any direction is 475 cm⁻¹, and that vibration's kinetic energy is 63% Li and 34% F."]}, "run_times": {"this_calculation": ["Our DFT code, B3LYP DFPT Γ-point phonons with their ground state (5 atoms, 128 k-points): 72 s on 16 vCPUs (Intel Xeon).", "Our DFT code, B3LYP single point (5 atoms, 54 k-points): 9 s on 16 vCPUs (AMD EPYC).", "Our DFT code, B3LYP DFPT permittivity and Born charges with their ground state (5 atoms, 54 k-points): 27 s on 16 vCPUs (AMD EPYC).", "Together these used 29 vCPU-minutes."]}}